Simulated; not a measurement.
{"material": "amorphous In₅₂Sn₃₂W₁₆ oxide", "family": "amorphous oxide semiconductors", "design": {"base": "In", "second": "W", "second_percent": 16, "third": "Sn", "third_percent": 32, "fourth": null, "fourth_percent": 0}, "nominal_atomic_percent": {"In": 17.93, "O": 65.52, "Sn": 11.03, "W": 5.52}, "method": "One cell of this glass, which learned potentials quenched from the melt and DFT then relaxed. One cell's values scatter about the glass's. Springs kept the hot anions from pairing. So fast a quench leaves more disorder than a real glass has, and the composition may really crystallise or unmix. VASP then calculated the cells in r²SCAN+rVV10 at one k-point, without spin. A cell counts as relaxed if no force is over 0.15 eV/Å. A learned potential proposes how the ions follow a strain or a field, and directions in which it slides are pinned. That can leave one cell's modulus a fifth too high. The moduli are Voigt's averages, an upper bound. Neighbours are counted within 1.32 times the cation's usual distance to its three nearest anions, and their means are over the cations. The mean bond length averages each kind of bond's median. The formation energy is from the elements' crystals and molecules, whose runs had their own cutoff and k-meshes, with no correction. The electrons' responses are plain r²SCAN's. ε∞ is from our DFT code, by perturbation theory on a 3×3×3 mesh, with the cells as VASP had relaxed them. The ions' part of κ is VASP's, with Born charges from a finite field at one k-point. The spectrum is VASP's, of independent electrons on a 3×3×3 mesh, with the empty bands raised by HSE06's shift. Tauc's line is fitted where α is 30,000 to 200,000 per cm, and no gap is given where it ends well below the cells' lowest transitions. The index is at 633 nm, from our DFT code's ε∞, with that spectrum's dispersion.", "check_against_measurements": {"summary": "Against measurements on dense films and bulk glasses of oxides and oxynitrides, this method's mean error, and its root-mean-square error in a change, were: density 1% low and 5% (45 cases); Young's modulus 18% low and 21% (29 cases); index 1% high and 3% (34 cases); dielectric constant κ 3% low and 37% (76 cases); Tauc gap 13% low and 23% (31 cases, and 1 with no value). Over amorphous materials of all sorts, they were 1% high and 2% for 50 bond lengths, and 1% high and 13% for 53 coordination numbers. No formation energy or thermal conductivity was compared. Those cases had ε∞ from VASP's finite field at one k-point, so the index and κ with our DFT code's ε∞ haven't been compared with measurements.", "properties": {"density": {"bar": "met", "least_change_taken_as_resolved": "12%"}, "Young's modulus": {"bar": "missed, with an error in a change of 21% (23% among films), against a bar of 11% and 64% for predicting no change", "least_change_taken_as_resolved": "26%"}, "refractive index": {"bar": "missed, with an error in a change of 4.1% among films, against a bar of 3.5% and 19% for predicting no change", "least_change_taken_as_resolved": "7%"}, "dielectric constant κ": {"bar": "missed, with an error in a change of 37% (45% among films), against a bar of 15% and 90% for predicting no change", "least_change_taken_as_resolved": "57%"}, "mean bond length": {"bar": "missed, with an error in a change of 2.7% among films, against a bar of 2% and 22% for predicting no change", "least_change_taken_as_resolved": "4%"}, "mean coordination number": {"bar": "missed, with an error in a change of 13% (15% among films), against a bar of 10% and 69% for predicting no change", "least_change_taken_as_resolved": "17%"}}}, "atoms_in_the_cell": {"In": 18, "O": 67, "Sn": 11, "W": 6}, "density_g_per_cm3": 6.67, "youngs_modulus_gpa": 91.442, "mean_coordination": 5.657, "mean_bond_length_angstrom": 2.075, "formation_energy_ev_per_atom": -1.858, "static_dielectric_constant": 15.504, "refractive_index": 2.09, "tauc_gap_ev": 3.164, "bulk_modulus_gpa": 92.215, "shear_modulus_gpa": 34.255, "electronic_dielectric_constant": 4.166, "hse06_gap_between_levels_at_gamma_ev": 2.924, "failures": [], "structure_from_the_learned_potential": {"cubic_cell_side_angstrom": 11.118, "positions_angstrom": {"In": [[4.187, 5.671, 9.185], [9.109, 10.93, 2.132], [3.007, 8.576, 7.287], [1.181, 6.587, 10.035], [5.39, 10.172, 5.525], [6.387, 7.148, 6.324], [1.074, 0.955, 1.455], [1.516, 2.996, 9.889], [0.979, 4.938, 1.927], [9.48, 6.594, 7.839], [10.991, 9.64, 8.341], [9.717, 4.543, 10.334], [5.387, 10.177, 2.517], [4.832, 1.538, 7.859], [7.336, 9.789, 8.098], [6.281, 7.114, 2.899], [0.934, 7.169, 4.3], [8.868, 5.026, 4.534]], "O": [[5.548, 6.951, 10.099], [0.47, 8.539, 10.024], [6.028, 2.702, 1.465], [8.514, 10.363, 4.038], [5.792, 5.465, 7.601], [8.775, 2.008, 1.721], [7.512, 4.325, 3.078], [4.995, 1.003, 9.844], [3.475, 2.01, 6.37], [7.432, 3.512, 5.816], [7.616, 4.122, 10.973], [6.156, 0.092, 7.157], [3.555, 9.424, 9.432], [10.546, 2.657, 10.166], [2.506, 6.687, 8.061], [1.929, 10.293, 0.538], [4.45, 3.318, 3.652], [0.794, 4.7, 10.959], [0.39, 2.888, 2.326], [8.168, 5.91, 6.305], [3.075, 4.93, 6.14], [8.701, 4.387, 8.349], [5.036, 8.586, 6.939], [10.13, 8.331, 6.964], [0.146, 5.557, 8.478], [1.43, 8.849, 2.771], [5.055, 5.447, 2.07], [2.414, 1.74, 0.131], [7.64, 8.932, 6.079], [2.352, 0.606, 3.146], [9.268, 6.584, 10.018], [5.336, 0.581, 3.95], [0.149, 0.661, 8.596], [2.645, 4.322, 8.777], [7.581, 7.663, 8.285], [1.832, 2.958, 4.509], [2.298, 5.82, 3.36], [1.636, 10.119, 7.331], [2.301, 8.322, 5.291], [9.505, 10.978, 6.5], [10.492, 0.04, 0.474], [0.994, 3.188, 7.197], [3.072, 6.808, 10.821], [9.453, 4.772, 1.397], [6.575, 9.397, 10.115], [4.972, 8.235, 1.68], [10.085, 3.217, 4.716], [3.317, 10.786, 5.367], [10.889, 9.142, 4.675], [6.262, 2.942, 8.253], [0.75, 0.758, 5.37], [8.26, 6.918, 3.632], [4.695, 4.208, 10.674], [5.447, 6.182, 4.669], [0.526, 5.774, 5.967], [4.614, 10.536, 0.592], [5.886, 8.877, 4.03], [10.823, 0.613, 3.164], [2.762, 1.348, 8.744], [2.875, 3.787, 1.581], [7.144, 10.806, 1.532], [10.634, 5.891, 3.423], [9.11, 10.166, 9.164], [7.603, 7.142, 1.095], [9.755, 8.886, 1.703], [7.826, 1.33, 10.118], [0.254, 6.909, 1.081]], "Sn": [[4.354, 8.356, 10.954], [1.681, 10.088, 4.384], [3.652, 1.596, 4.388], [9.719, 0.865, 9.883], [9.436, 6.848, 1.961], [1.617, 1.068, 7.145], [3.201, 0.103, 10.347], [3.857, 5.087, 4.302], [7.462, 7.466, 10.274], [0.491, 8.964, 0.924], [6.447, 0.167, 10.885]], "W": [[1.563, 4.923, 7.17], [9.275, 9.618, 5.474], [7.867, 3.495, 1.523], [7.172, 4.19, 7.403], [0.263, 2.217, 4.063], [4.607, 3.93, 1.29]]}}, "structure_relaxed_by_dft": {"cubic_cell_side_angstrom": 11.137, "positions_angstrom": {"In": [[4.195, 5.69, 9.192], [9.13, 10.942, 2.154], [3.025, 8.601, 7.273], [1.169, 6.597, 10.055], [5.457, 10.189, 5.539], [6.407, 7.173, 6.302], [1.08, 0.958, 1.464], [1.51, 3.016, 9.911], [0.96, 4.935, 1.935], [9.493, 6.609, 7.858], [11.025, 9.653, 8.356], [9.72, 4.544, 10.365], [5.399, 10.184, 2.533], [4.824, 1.531, 7.877], [7.335, 9.809, 8.146], [6.277, 7.114, 2.887], [0.93, 7.183, 4.307], [8.871, 5.03, 4.538]], "O": [[5.568, 6.949, 10.127], [0.462, 8.556, 10.045], [6.028, 2.694, 1.454], [8.529, 10.348, 4.048], [5.813, 5.488, 7.598], [8.782, 2.012, 1.732], [7.502, 4.328, 3.083], [5.006, 1.02, 9.863], [3.477, 1.978, 6.369], [7.464, 3.549, 5.8], [7.63, 4.1, 10.975], [6.159, 0.092, 7.196], [3.579, 9.465, 9.448], [10.552, 2.657, 10.16], [2.514, 6.699, 8.044], [1.92, 10.318, 0.519], [4.457, 3.309, 3.658], [0.779, 4.708, 10.98], [0.381, 2.887, 2.327], [8.186, 5.936, 6.313], [3.089, 4.915, 6.143], [8.701, 4.414, 8.367], [5.055, 8.598, 6.953], [10.135, 8.354, 6.976], [0.15, 5.575, 8.485], [1.433, 8.876, 2.771], [5.057, 5.447, 2.065], [2.417, 1.758, 0.135], [7.643, 8.984, 6.119], [2.363, 0.617, 3.151], [9.289, 6.59, 10.053], [5.389, 0.586, 3.96], [0.14, 0.657, 8.606], [2.651, 4.337, 8.798], [7.606, 7.688, 8.316], [1.843, 2.981, 4.513], [2.293, 5.83, 3.369], [1.648, 10.146, 7.33], [2.309, 8.327, 5.292], [9.548, 11.02, 6.498], [10.503, 0.053, 0.482], [1.004, 3.193, 7.228], [3.074, 6.844, 10.803], [9.442, 4.791, 1.406], [6.573, 9.418, 10.169], [4.959, 8.257, 1.675], [10.125, 3.226, 4.731], [3.37, 10.761, 5.333], [10.92, 9.158, 4.695], [6.259, 2.947, 8.229], [0.781, 0.762, 5.374], [8.26, 6.922, 3.641], [4.692, 4.225, 10.699], [5.439, 6.182, 4.662], [0.53, 5.777, 5.971], [4.611, 10.619, 0.637], [5.912, 8.869, 4.04], [10.851, 0.6, 3.174], [2.758, 1.35, 8.766], [2.856, 3.792, 1.598], [7.165, 10.811, 1.551], [10.647, 5.903, 3.432], [9.136, 10.17, 9.179], [7.613, 7.159, 1.102], [9.78, 8.9, 1.709], [7.837, 1.297, 10.119], [0.259, 6.92, 1.086]], "Sn": [[4.374, 8.375, 10.955], [1.694, 10.103, 4.392], [3.682, 1.57, 4.392], [9.736, 0.854, 9.905], [9.446, 6.865, 1.97], [1.598, 1.087, 7.173], [3.213, 0.119, 10.377], [3.85, 5.077, 4.3], [7.478, 7.482, 10.298], [0.501, 8.971, 0.928], [6.444, 0.188, 10.936]], "W": [[1.575, 4.944, 7.183], [9.302, 9.632, 5.5], [7.86, 3.495, 1.526], [7.182, 4.206, 7.403], [0.284, 2.217, 4.075], [4.593, 3.921, 1.295]]}}, "run_times": ["r²SCAN response to a field in our DFT code, 4 runs (98 to 102 atoms): 33 to 45 s each on one H100."]}